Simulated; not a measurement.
{"formula": "MnFe2Pt9", "space_group": "P4/mmm", "property": "relaxed structure and formation energy", "method": {"name": "r²SCAN", "program": "our DFT code", "known_error": "On magnetic metals in our tests, it missed measured formation enthalpies by 0.08 eV per atom and volumes by 2% on average. Its competing phases and elements may have used any of our builds. Put on one zero, their energies agreed within 0.13 meV per atom in nine of ten, but about one magnetic run in fifty ended in another state."}, "notes": ["A learned potential took the relaxation's first steps, and DFT finished it. No distortion of lower symmetry was looked for, except any that an order of spins or orbitals brings, so the crystal may be unstable against one.", "The values with spin–orbit coupling rest on a further run, with no atom moved and the spins started along c. All the others leave it out. In our tests on six compounds, our DFT code and VASP differed by 0.01 eV per atom on average in the coupling's effect on the formation energy.", "The hull is built from a list of measured and predicted phases of these elements, in the same method. Most of those were relaxed by a learned potential and then loosely by DFT, which in a few left the potential's cell as it was.", "In our tests the cohesive energies of 22 transition metals missed by 0.4 eV per atom on average, and a compound carries its elements' errors in proportion.", "The states at the Fermi level are averaged over about 0.1 eV.", "A label such as Pt1 counts that element's sites, in the structure's order.", "The formation energy is relative to antiferromagnetic δ-Mn (lower in r²SCAN than its usual form), ferromagnetic bcc Fe and fcc Pt.", "Our list of phases has no other structure of this formula, so none was compared.", "r²SCAN puts the magnetic metals Cr, Fe and Co too low in energy beside many of their compounds, so one that has been made can seem unstable, most of all where that element is among its competing phases. In our tests, the formation energies of CoSb, Co₂P, Zr₂Co, HfCo₂, FeGe, FeSi and Cr₃Si lay about 0.1 to 0.2 eV per atom above measured ones, but those of Pt's alloys with Cr or Fe (CrPt₃, FePt, FePt₃ and Fe₃Pt) lay about as far below.", "r²SCAN can give a metal moments that are too large, or that the real one lacks, and can choose the wrong order."], "values": {"formation_energy_eV_per_atom": -0.372, "energy_above_hull_meV_per_atom": 1, "cohesive_energy_eV_per_atom": 5.68, "band_gap_eV": 0.0, "states_at_fermi_level_per_eV_per_atom": 0.61, "unenhanced_sommerfeld_coefficient_mJ_per_K2_per_mol_of_atoms": 1.44, "density_g_per_cm3": 17.99, "volume_Å3_per_atom": 14.79, "magnetic_order": "ferromagnetic", "kind_of_order_is_decided_in_this_method": true, "net_moment_μB_per_formula_unit": 14.34, "formation_energy_with_spin_orbit_eV_per_atom": -0.353, "band_gap_with_spin_orbit_eV": 0.0, "states_at_fermi_level_with_spin_orbit_per_eV_per_atom": 0.58, "dimensions_of_bonding": 3, "is_polar": false, "nearest_neighbours_Å": {"Fe–Pt": 2.72, "Pt–Pt": 2.74, "Mn–Pt": 2.75}, "neighbours": {"Mn": "12 Pt (4 at 2.75 and 8 at 2.78 Å) [cuboctahedron]", "Fe": "12 Pt (4 at 2.72 and 8 at 2.76 Å) [cuboctahedron]", "Pt1": "4 Mn at 2.75 Å and 8 Pt at 2.78 Å [cuboctahedron]", "Pt2": "8 Pt (4 at 2.74 and 4 at 2.75 Å) and 4 Fe at 2.76 Å [cuboctahedron]", "Pt3": "8 Pt at 2.74 Å and 4 Fe at 2.76 Å [cuboctahedron]", "Pt4": "2 Fe at 2.72 Å, 8 Pt (2 at 2.74, 4 at 2.75 and 2 at 2.78 Å) and 2 Mn at 2.78 Å [cuboctahedron]"}, "shortest_distances_of_other_pairs_Å": {"Mn–Fe": 3.89, "Mn–Mn": 3.9, "Fe–Fe": 3.9}, "lowest_mixture_of_other_formulas": [{"formula": "MnFePt6", "space_group": "P4/mmm", "share_of_atoms": 0.667, "formation_energy_eV_per_atom": -0.411, "structure_is_by_analogy": true}, {"formula": "FePt3", "space_group": "Pm-3m", "share_of_atoms": 0.333, "formation_energy_eV_per_atom": -0.297, "structure_is_from": "the Materials Project"}], "energy_above_that_mixture_meV_per_atom": 1}, "structure": {"cell": {"a": 3.896, "c": 11.694}, "sites": [["Mn", "1a", 0, 0, 0], ["Fe", "2g", 0, 0, 0.3325], ["Pt", "1c", 0.5, 0.5, 0], ["Pt", "2e", 0, 0.5, 0.5], ["Pt", "2h", 0.5, 0.5, 0.3349], ["Pt", "4i", 0, 0.5, 0.1698]], "relaxed_in": "r²SCAN", "before_relaxation": {"source": "a calculated one from the Alexandria database", "space_group": "P4/mmm", "cell": {"a": 3.923, "c": 11.768}, "sites": [["Mn", "1a", 0, 0, 0], ["Fe", "2g", 0, 0, 0.3329], ["Pt", "1c", 0.5, 0.5, 0], ["Pt", "2e", 0, 0.5, 0.5], ["Pt", "2h", 0.5, 0.5, 0.3346], ["Pt", "4i", 0, 0.5, 0.1693]]}}, "run_times": {"relaxation_and_ground_state": ["The learned potential PET-OMat, first guess at the structure, which DFT may not use (12 atoms): 9 s on 4 vCPUs (AMD EPYC).", "Our DFT code, r²SCAN single point, 8 runs (12 atoms, spin-polarised): from 20 s (50 k-points) to 63 s (324 k-points, light settings) on 4 vCPUs (Intel Xeon), summing to 4.8 min.", "Our DFT code, r²SCAN single point, 14 runs (spin-polarised): from 15 s (24 atoms, 100 k-points, light settings) to 2.2 min (48 atoms, 81 k-points, light settings) on 16 vCPUs (Intel Xeon), summing to 9.8 min.", "Our DFT code, r²SCAN relaxation, 2 runs (spin-polarised, 5 steps): 17 s (12 atoms, 200 k-points) and 26 s (24 atoms, 100 k-points) on 16 vCPUs.", "Our DFT code, r²SCAN single point with band energies (12 atoms, 648 k-points, bands at 126 k-points, spin-polarised): 40 s on 16 vCPUs (Intel Xeon).", "Our DFT code, r²SCAN single point with density of states (12 atoms, 128 k-points, 1,024-point k-mesh for the density of states, spin-polarised): 26 s on 16 vCPUs (Intel Xeon).", "Our DFT code, r²SCAN+SOC single point with density of states (12 atoms, 128 k-points, 1,024-point k-mesh for the density of states): 47 s on 16 vCPUs (Intel Xeon).", "Together these used 3.6 vCPU-hours."]}}